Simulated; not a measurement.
{"formula": "Tm2NpN4", "space_group": "Pbam", "property": "refractive index and optical absorption", "method": {"name": "r²SCAN by independent particles, moved to HSE06's gap, without excitons, local fields, phonons or spin–orbit coupling", "program": "our DFT code", "known_error": "We have no test on magnets or with 4f electrons held in the core, and in our tests on 54 other crystals with direct gaps over 1.2 eV, it missed the refractive index measured below the gap by 3% on average."}, "notes": ["Spin–orbit coupling, which is left out, splits a partly filled f shell, and may change the gap and this spectrum markedly.", "The onsets share the error of HSE06's gap. We have no test on such magnets, and in our tests on four magnetic dioxides of actinides HSE06 missed the measured gap by 0.3 eV on average.", "The remaining notes are on the crystal's structure and ground state.", "Tm is calculated as trivalent, with its 4f electrons held in the core, so their moment and levels are left out. Its PAW file is pslibrary's, regenerated with an added f projector that was set by agreement with VASP.", "Tm's empty 4f level may really lie below the conduction band, and narrow the gap.", "A partly filled 5f shell has several states in r²SCAN, and a calculation can end in one that is up to 0.1 eV per atom above the lowest, with another gap and another ranking of the magnetic orders.", "The ground state's moments on neptunium are the spins alone, without the orbital moments that spin–orbit coupling brings. The real moments on neptunium, and their order, may be quite different, or they may vanish.", "r²SCAN puts the filled 5f levels of neptunium too high and the empty ones too low, so the real gap may be much wider than r²SCAN's.", "With spin–orbit coupling a gap in r²SCAN is usually too narrow, so it needn't be nearer the real one than the gap without.", "The ground state's values with spin–orbit coupling are our DFT code's without it, plus the changes that VASP finds in r²SCAN, since our DFT code can't add it with our PAW files that hold 4f electrons in the core.", "r²SCAN can choose the wrong magnetic order, or give one to a crystal that really has none."], "caution": "The crystal's structure or ground state is in some doubt; see the notes after the results.", "structure": {"cell": {"a": 5.704, "b": 9.46, "c": 3.483}, "sites": [["Tm", "4g", 0.0687, 0.3218, 0], ["Np", "2b", 0, 0, 0.5], ["N", "4g", 0.2352, 0.0464, 0], ["N", "4h", 0.142, 0.8038, 0.5]], "relaxed_in": "r²SCAN", "starting_structure": "a calculated one from the Alexandria database"}, "values": {"refractive_index_at_long_wavelengths": 2.7, "electronic_permittivity": 7.3, "refractive_index_at_589_nm": 2.86, "refractive_index_at_589_nm_by_polarisation": {"along a": 2.84, "along b": 2.9, "along c": 2.85}, "birefringence_at_long_wavelengths": 0.068, "birefringence_at_589_nm": 0.061, "abbe_number": null, "onset_of_direct_absorption_at_1_per_μm_eV": 2.86, "onset_above_band_gap_eV": 0.69, "onset_of_direct_absorption_at_10_per_μm_eV": 3.47, "direct_absorption_at_589_nm_per_μm": 0, "efficiency_of_an_ideal_solar_cell_0.5_μm_thick_by_direct_absorption_percent": 5.4}, "ground_state": {"method": "r²SCAN", "program": "our DFT code", "energy_above_hull_meV_per_atom": 0, "magnetic_order_without_4f_moments": "antiferromagnetic"}, "notes_on_the_results": {"notes": ["Every transition is moved up by 1.46 eV, which makes the least direct gap 2.63 eV, as in HSE06. The band gap in HSE06 is 2.17 eV, and without phonons nothing is absorbed between the two.", "The transition across r²SCAN's least direct gap is forbidden or nearly so: its Kane energy 2|p|²/m is under 0.01 eV. The first transition at that point whose mean Kane energy is 1 eV or more lies 1.55 eV higher.", "Some polarisation reaches 1 per μm at 2.68 eV, and at 2.87 eV all of them do, a spread of 0.20 eV. By axis, it is first reached at 2.74 eV along a, 2.68 eV along b and 2.87 eV along c. In between, the strongest absorption falls back to 1.0 per μm, at 2.82 eV.", "Up to 10 eV, the mean ε₂, smoothed by 0.1 eV, has a peak of 8.6 at 4.9 eV.", "The mean index rises by 0.1513 from 656 to 486 nm, for an Abbe number of 12.3, which doesn't count, since the crystal absorbs at or near those wavelengths.", "Sunlight (AM1.5G) offers 11.1 mA/cm² above the band gap of 2.17 eV, of which a film 500 nm thick on a mirror, with no reflection at its front, absorbs 3.2 by direct transitions. With only the radiative loss of a perfect absorber with that gap, a film's efficiency would be 5.4%. With so indirect a gap a real film also absorbs with a phonon's help, as silicon does, and could be far more efficient. That is as uncertain as the absorption near the edge.", "The shift exceeds the gap that it corrects, so the strength of the absorption near the edge is uncertain. Where that absorption is strong, the index is uncertain too, even at long wavelengths. In a magnet one shift for all transitions is crude, and those within an ion's own shell, which colour many such crystals, are missing. With Np, spin–orbit coupling could lower the edge by anything from almost nothing to about 1.2 eV, and no value from this spectrum is corrected for that. If p, d or f levels of Np form a band edge, spin–orbit coupling mixes them, which can brighten a weak or forbidden transition, though not one that parity forbids, and can shrink the spread between polarisations. The 4f electrons of Tm are held in the core, so every transition from or to them is missing, and the real crystal can absorb light below these onsets. r²SCAN misplaces the f levels of Np, so the transitions from or to them are unreliable.", "The remaining notes are on the crystal's structure and ground state.", "The ground state's band edges weren't searched for again with spin–orbit coupling, so its gap with that may be too wide."]}, "run_times": {"this_property": ["Our DFT code, HSE06 single point with band energies, 2 runs (28 atoms, 24 k-points, bands at 5 k-points, spin-polarised): 12 min each on 16 vCPUs (Intel Xeon).", "Our DFT code, PBEsol+U single point, 2 runs (28 atoms, 8 k-points, spin-polarised): 28 to 29 s each on 4 vCPUs (Intel Xeon).", "Our DFT code, PBEsol+U search for the lowest filling of the orbitals (28 atoms, 8 k-points, spin-polarised, light settings): 49 s on 4 vCPUs (Intel Xeon).", "Our DFT code, r²SCAN single point with independent-particle optics, 2 runs (28 atoms, 96 k-points, spin-polarised): 64 s (1 k-point for the optics, 124 empty bands) and 27 min (170 empty bands, k·p interpolation between the k-points) on 16 vCPUs (Intel Xeon).", "Together these used 14 vCPU-hours."]}}